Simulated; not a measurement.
{"formula": "AgIn5", "space_group": "P4/mmm", "property": "optical response and colour of a metal", "method": {"name": "r²SCAN", "program": "dft", "known_error": "In our tests on 21 metals, its reflectance near 633 nm missed the measured one by 4 percentage points in the median, but by 19 to 28 in copper, TiN and AuAl₂, and in an earlier test by 38 in VN."}, "notes": ["The spectrum is that of independent particles, without local fields or spin–orbit coupling. The free electrons' damping isn't calculated, but taken as 0.1 eV. The transitions between bands are smeared by 0.1 eV, and their lifetimes, which would smooth peaks and dips, are left out.", "A reflectance is a flat surface's at normal incidence, and the colour is that of its mirror reflection in daylight. They and ε are means over polarisations. The film is free-standing and has that mean ε, and the sunlight is AM1.5G. The sphere is far smaller than the wavelength, and a value for a range is a mean over photon energy.", "The lowest plasmon is taken as the first energy at which ε₁ rises through zero with an ε₂ under 2, or under 5 if that zero is sharp. The strongest peak of energy loss can lie far higher. Over 8 eV ε₁ often grazes zero, so the plasmon can be many eV wide, and another zero could have counted. Its energy hasn't been tested against measurement."], "values": {"unscreened_plasma_energy_of_free_electrons_eV": 9.42, "least_unscreened_plasma_energy_over_polarisations_eV": 9.0, "polarisation_of_plasmon_and_onset": "none, as they are those of the mean ε", "lowest_plasmon_eV": 10.91, "interband_onset_eV": null, "reflectance_percent": {"450 nm": 89, "550 nm": 89, "633 nm": 89, "650 nm": 89}, "permittivity_at_633_nm": {"ε1": -38, "ε2": 15}, "interband_ε2": {"0.5 eV": 108, "0.75 eV": 67, "1 eV": 45, "1.25 eV": 33, "1.5 eV": 29, "2 eV": 13, "3 eV": 4.3, "5 eV": 1.3}, "plasmonic_quality_−ε1/ε2_at_633_nm": 2.5, "colour_CIELAB": {"L*": 96, "a*": 0, "b*": 0, "C*": 0}, "sunlight_absorbed_by_an_opaque_piece_percent": 10, "daylight_through_a_10_nm_film_percent": 16, "width_of_hyperbolic_range_eV": 0.0, "absorption_of_a_small_sphere_in_water_um2_per_um3": {"400 to 700 nm": 4.2, "700 to 1350 nm": 1.0}, "mean_interband_ε2_from_800_to_2500_nm": 51}, "structure": {"cell": {"a": 3.277, "c": 13.568}, "sites": [["Ag", "1a", 0, 0, 0], ["In", "1d", 0.5, 0.5, 0.5], ["In", "2g", 0, 0, 0.3215], ["In", "2h", 0.5, 0.5, 0.142]], "relaxed_in": "r²SCAN", "starting_structure": "a calculated one from the Alexandria database"}, "ground_state": {"method": "r²SCAN", "program": "dft", "energy_above_hull_meV_per_atom": 47, "magnetic_order": "none"}, "notes_on_the_results": {"notes": ["The free electrons' plasma energy is 9.42 eV (9.6 across c and 9.0 along c). With the transitions between bands, the lowest plasmon lies at 10.91 eV, where the mean ε₁ rises through zero and ε₂, with the free electrons' part, is 0.40.", "The mean ε₂ of the transitions between bands is already over 1 at 0.3 eV, the lowest energy that is looked at, so no onset is given. A clear window, in which it stays under 1 just above the plasmon, is looked for only where the plasmon lies under 5 eV.", "The absorption of a small sphere of it in water has no strong, clear peak between 0.5 and 5 eV, but rises to 158 μm² per μm³ by 5 eV. The sphere's plasmon needs ε₁ near −3.5 and a small ε₂."]}, "run_times": {"this_property": ["r²SCAN single point with independent-particle optics (6 atoms, 392 k-points, 86 bands, k·p interpolation between the k-points): 73 s on 4 vCPUs (AMD EPYC)."]}}